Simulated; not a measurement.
{"formula": "AgInW2O8", "space_group": "P2/c", "property": "point defect", "of": {"defect": "Sr on Ag's site"}, "method": {"name": "r²SCAN supercell at one k-point, searched from several starting structures in PBEsol, corrected for its size, and set against HSE06's band edges", "program": "VASP 6.6.1, with our DFT code for the band edges and the permittivity, and pydefect 0.10.1 for the correction"}, "notes": ["Charges from +1 to −1 were calculated, in a supercell of 96 atoms whose images lie 11.6 Å apart. There, at one mean-value k-point, away from Γ, VASP relaxed ten defect structures with PBEsol, and then, with r²SCAN, the best at each charge that the defect held. A relaxation stops, often at its first step in the second functional, once it is predicted to gain under 4 meV more in the first or 8 meV in the second, and that gain is counted. One that runs out of steps may have up to 50 meV left. The size correction (after Kumagai and Oba) uses a static permittivity of 11.0 to 17.4 by axis.", "Only the nearest neighbours are listed, so longer bonds may be left out. In such a compound of W, HSE06's gap may be too wide as well as too narrow, and the levels' depths err with it. The edges' error also passes into the formation energies of charged states, and of those with a shallow or localised carrier.", "The remaining notes are on the crystal's structure and ground state.", "r²SCAN puts Cu's and Ag's filled d levels too high, so such a compound's gap is typically 0.8 to 1.5 eV too narrow, and can close."], "caution": "Some of these results are doubtful; see the notes after them.", "values": {"host_band_gap_eV": 3.52, "stable_charges": [1, 0], "further_charges_may_be_stable": true, "transition_levels": [{"charges": "+1/0", "above_valence_band_eV": 2.8, "below_conduction_band_eV": 0.72, "kind": "electron localised at the defect"}], "formation_energy_with_fermi_level_at_valence_band_top_eV": {"+1": -1.44, "0": 1.36}, "formation_energy_with_fermi_level_in_mid_gap_eV": 0.32, "growth_for_these_energies": {"favours_the_defect": "most", "chemical_potentials_from_elements_at_0_K_eV": {"Sr": -6.84, "Ag": 0.0}, "in_equilibrium_with": ["elemental Ag", "solid WO₃ from the Materials Project", "solid In₂WO₆ (structure by analogy)", "solid SrWO₄ from the Materials Project"]}, "unpaired_electrons": {"+1": 0, "0": 1}, "capture_of_a_carrier": {"charge_before": 0, "captures": "hole", "zero_phonon_line_eV": 2.8, "relaxation_energy_eV": 0.7, "mean_phonon_energy_meV": 72, "huang_rhys_factor": 9.7, "classical_barrier_to_nonradiative_capture_eV": 1.58, "emission_peak_if_radiative_eV": 2.1, "emission_width_at_300_K_eV": 0.56}}, "structure": {"cell": {"a": 10.271, "b": 5.84, "c": 5.039, "beta": 90.84}, "sites": [["Ag", "2e", 0, 0.186, 0.25], ["In", "2f", 0.5, 0.1858, 0.25], ["W", "4g", 0.2597, 0.3223, 0.7549], ["O", "4g", 0.1476, 0.1319, 0.6197], ["O", "4g", 0.1714, 0.4051, 0.0622], ["O", "4g", 0.369, 0.3961, 0.4514], ["O", "4g", 0.3847, 0.1234, 0.8963]], "relaxed_in": "r²SCAN", "starting_structure": "a calculated one from the Materials Project"}, "ground_state": {"method": "r²SCAN", "program": "our DFT code", "energy_above_hull_meV_per_atom": 0, "magnetic_order": "none"}, "notes_on_the_results": {"notes": ["Aligned by the mean electrostatic potential, HSE06's valence-band top lies 0.81 eV below r²SCAN's, and its conduction-band bottom 0.39 eV above r²SCAN's, whose gap is 2.32 eV with the supercell's settings. These values leave out spin–orbit coupling, which narrows the ground state's gap by 0.08 eV. Unless it is said below, a deep level stays put while those edges move, so its depth changes by that edge's shift.", "At the level (+1/0) the electron is localised on a single W (one with 6 O neighbours). Its energy is taken from the orbital that it fills, in the distorted cell with that orbital empty, since r²SCAN would spread it out, and moves with the conduction-band bottom from r²SCAN to HSE06. It isn't known whether the defect can turn negative, since no starting structure put a second electron into the first one's distortion.", "At a charge of +1, it has 6 O at 2.41 to 2.52 Å, where Ag had 6 O at 2.38 to 2.49 Å. At a charge of 0 the defect has the localised electron. 63% of its orbital is on one W, with 7% on another W nearby. The first W's 6 bonds to O, of 1.74 to 2.21 Å, change by between −0.01 and +0.12 Å.", "At a charge of 0 the defect can capture a hole from the valence-band top, which frees 2.80 eV. The atoms then move, by 2.3 amu^½ Å in mass-weighted distance, and give 0.70 eV to phonons, so the emission peaks at 2.10 eV. Of that relaxation, 0.21 eV is the correction for the cell's size, mostly for the ions' polarisation beyond it. The motion and its forces are only those within the cell. By the forces that set off that motion, the phonons' mean energy is 72 meV, and so the Huang–Rhys factor is 9.7. That makes the band 0.53 eV wide at half its height in the cold, and 0.56 eV at 300 K. The two states' parabolas cross 1.6 eV up, which is the classical barrier to capture without light. Any error in HSE06's gap passes into these energies. Stiff modes rule the phonons' mean energy, so the Huang–Rhys factor is a lower bound. The hole is taken from its band's edge, though by this method it first traps itself in this crystal, by 0.45 eV, which would lower the zero-phonon line by as much. In our tests in GaN, this method's emission peaks were 0.15 to 0.9 eV too low.", "At a charge of −1 the extra electrons spread widely from each of the search's usual starting structures that settled in PBEsol, whose conduction band lies too low. So four distorted starting structures were relaxed again at a k-point where that band lies 0.06 eV higher. None gave a settled structure with those electrons localised in the gap. A DX centre isn't ruled out.", "By this method an electron also traps itself in the perfect crystal, by 0.41 eV, so no more than the rest of its depth binds it to the defect.", "O₂ is taken as no richer than at 1000 K and 1 bar, and all else is at 0 K. With the Fermi level less than 1.44 eV above the valence-band top its energy is below zero, so it would form until it had pushed the Fermi level back.", "Another form of this crystal is 3 meV per atom lower, so this one may be unstable to a distortion that this supercell can't hold."], "on_the_method": {"known_error": "Twenty donors' levels were 0.15 eV from measured ones on average, but the seven deeper than 0.1 eV were 0.4 off and the worst 1.4; formation energies were 0.5 eV off for Schottky and Frenkel pairs, nearly all in halides, and a like calculation of neutral oxygen vacancies was 0.8 eV off."}}, "run_times": {"this_property": ["Our DFT code, r²SCAN single point (24 atoms, 36 k-points): 15 s on 4 vCPUs (AMD EPYC).", "Our DFT code, HSE06 single point with band energies (24 atoms, 36 k-points, bands at 6 k-points): 3.8 min on 16 vCPUs (AMD EPYC).", "Our DFT code, r²SCAN single point with band energies (24 atoms, 64 k-points, bands at 4 k-points): 21 s on 4 vCPUs (AMD EPYC).", "Our DFT code, r²SCAN DFPT Γ-point phonons, permittivity and Born charges with their ground state (24 atoms, 48 k-points, further k-points of its own for the field's response): 87 s on 16 vCPUs (AMD EPYC).", "pydefect, finite-size charge corrections, 17 runs: 2 to 4 s each on 4 vCPUs, summing to 46 s.", "Its runs, timed or not, include those on the perfect crystal, and any on an element, but not those behind its hull of competing phases."]}}